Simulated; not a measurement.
{"formula": "BaMoF5", "space_group": "C2/c", "property": "electronic permittivity and Born charges", "method": {"name": "HSE06 perturbation theory, with the ions held, on the structure from r²SCAN+U (U = 2.7 eV on Mo), in its magnetic order", "program": "dft", "known_error": "In our tests of HSE06 on 15 magnetic insulators, beside four in which it gave no value or didn't finish, the electronic permittivity was typically 6% from the measured one, and no crystal's mean error was much over 10%, except in two compounds of Eu, whose values were 20 and 51% too high, but no tested crystal had a moment on a 4d or 5d metal."}, "notes": ["The indices and the reflectance, at normal incidence, hold well below the gap and above the vibrations, and the polarisability is by Clausius and Mossotti's relation. A single permittivity is a mean over directions, and the single index and the reflectance follow from the mean electronic permittivity. The principal indices are listed lowest first, and the birefringence is their spread.", "Tensors have x along a and y in the plane of a and b, and a Born tensor is that of the atom at its site's listed position, with a row for each direction of the field. An element's sites are numbered in the structure's order.", "The structure's stability wasn't tested in HSE06.", "The remaining notes are on the crystal's structure and ground state.", "The gap in r²SCAN+U may be too narrow, but a U on Mo or W can also open a gap in a crystal that is really a metal.", "r²SCAN+U can choose the wrong magnetic order, or give one to a crystal that really has none."], "caution": "The crystal's structure or ground state is in some doubt; see the notes after the results.", "values": {"electronic_permittivity": 2.15, "refractive_index": 1.47, "principal_refractive_indices": [1.462, 1.465, 1.475], "birefringence": 0.013, "reflectance_below_the_gap": 0.036, "electronic_polarisability_Å3_per_formula_unit": 9.08, "electronic_permittivity_tensor": [[2.17, 0, 0.01], [0, 2.14, 0], [0.01, 0, 2.15]], "born_charges_e": [{"site": "Ba", "mean": 2.7, "tensor": [[2.81, 0, 0.11], [0, 2.67, 0], [0.12, 0, 2.61]]}, {"site": "Mo", "mean": 3.32, "tensor": [[3.39, -0.23, 0.1], [-0.12, 3.32, 0.11], [0.09, 0.26, 3.24]]}, {"site": "F1", "mean": -1.2, "tensor": [[-0.75, 0, 0.74], [0, -0.79, 0], [0.75, 0, -2.06]]}, {"site": "F2", "mean": -1.21, "tensor": [[-0.63, -0.1, 0.22], [-0.08, -2.01, 0.13], [0.22, 0.15, -0.99]]}, {"site": "F3", "mean": -1.2, "tensor": [[-2.1, -0.14, -0.69], [-0.11, -0.59, -0.03], [-0.69, -0.04, -0.91]]}]}, "structure": {"cell": {"a": 10.001, "b": 7.269, "c": 8.281, "beta": 114.44}, "sites": [["Ba", "4e", 0, 0.4558, 0.25], ["Mo", "4a", 0, 0, 0], ["F", "4e", 0, 0.067, 0.25], ["F", "8f", 0.0095, 0.2823, 0.9725], ["F", "8f", 0.2225, 0.019, 0.6128]], "relaxed_in": "r²SCAN+U (U = 2.7 eV on Mo)", "starting_structure": "a calculated one from the Alexandria database"}, "ground_state": {"method": "r²SCAN+U", "program": "dft", "energy_above_hull_meV_per_atom": 45, "magnetic_order": "antiferromagnetic"}, "notes_on_the_results": {"notes": ["The remaining notes are on the crystal's structure and ground state.", "The crystal lies 45 meV per atom above another structure of this formula, one built by analogy with a form of BaCrF₅, in space group P2_12_12_1."]}, "run_times": {"this_property": ["HSE06 single point (14 atoms, 12 k-points, spin-polarised): 11 s on 16 vCPUs (AMD EPYC).", "HSE06 DFPT permittivity and Born charges with their ground state (14 atoms, 12 k-points, further k-points of its own for the field's response, spin-polarised): 2.9 min on 16 vCPUs (AMD EPYC).", "Together these used 49 vCPU-minutes."]}}